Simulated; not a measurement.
{"formula": "Cd(HSO4)2", "space_group": "P2_1/c", "property": "one free layer's structure and bands, and the energy to peel it off the crystal", "method": {"name": "r²SCAN+rVV10, with HSE06 for the gap that is marked so", "program": "dft", "known_error": "In our tests its exfoliation energies lay within the wide scatter of measurements for three crystals and 35% under the one measurement for a fourth, the gaps of 11 monolayers were on average a fifth narrower than tunnelling spectra give on a substrate (which itself narrows them), and the ionisation energies of three dichalcogenides were within 0.15 eV of the usual values on a substrate, so that with the narrow gaps their affinities came out 0.4 to 0.6 eV too large, while wide-gap BN's ionisation energy was 1.5 eV too small. Those tests were all without HSE06."}, "notes": ["The layers touch through hydrogen atoms and may be held by hydrogen bonds, which hold none of the crystals in our tests.", "The layer's values leave out spin–orbit coupling.", "The shortest contact between the crystal's layers is H–O.", "The layer was relaxed with about 14 Å of vacuum between its images, keeping its symmetry, and wasn't tested for distortions or unstable vibrations. Its cell is converged to about 0.3% by its stress, with any steps made between relaxations in fixed cells.", "The space group and the ground state are the bulk crystal's, as are the sizes of the errors in the later notes, though their warnings about the method hold for the layer too.", "The remaining notes are on the crystal's structure and ground state.", "The gap in r²SCAN+rVV10 is typically 20 to 30% too narrow, by our tests."], "caution": "Some of these results are doubtful; see the notes after them.", "structure": {"free_layer": {"layer_group_in_its_standard_setting": "p-1", "cell": {"a": 5.352, "b": 8.345, "gamma": 93.21}, "columns": ["element", "x", "y", "height_Å"], "atoms": [["Cd", 0.7583, 0.7415, -0.813], ["Cd", 0.2417, 0.2585, 0.813], ["H", 0.3962, 0.3368, -2.78], ["H", 0.9021, 0.2904, -2.652], ["H", 0.0979, 0.7096, 2.652], ["H", 0.6038, 0.6632, 2.78], ["S", 0.2409, 0.5398, -1.865], ["S", 0.7005, 0.1313, -1.267], ["S", 0.2995, 0.8687, 1.267], ["S", 0.7591, 0.4602, 1.865], ["O", 0.2357, 0.3875, -2.838], ["O", 0.7267, 0.2628, -2.422], ["O", 0.4611, 0.6408, -2.226], ["O", 0.0058, 0.6078, -2.21], ["O", 0.7613, 0.9802, -1.88], ["O", 0.4362, 0.138, -0.929], ["O", 0.2527, 0.48, -0.504], ["O", 0.8673, 0.1821, -0.188], ["O", 0.1327, 0.8179, 0.188], ["O", 0.7472, 0.52, 0.504], ["O", 0.5638, 0.862, 0.929], ["O", 0.2387, 0.0198, 1.88], ["O", 0.9942, 0.3922, 2.21], ["O", 0.539, 0.3592, 2.226], ["O", 0.2733, 0.7372, 2.422], ["O", 0.7643, 0.6125, 2.838]], "relaxed_in": "r²SCAN+rVV10"}, "bulk_crystal": {"cell": {"a": 5.3, "b": 12.783, "c": 8.598, "beta": 93.39}, "sites": [["Cd", "4e", 0.2066, 0.046, 0.2543], ["H", "4e", 0.0626, 0.2228, 0.8046], ["H", "4e", 0.4443, 0.7274, 0.4342], ["S", "4e", 0.2668, 0.6484, 0.0531], ["S", "4e", 0.2974, 0.0917, 0.8744], ["O", "4e", 0.0296, 0.6717, 0.1285], ["O", "4e", 0.1732, -0.0105, 0.8675], ["O", "4e", 0.1472, 0.1616, 0.7545], ["O", "4e", 0.2484, 0.5462, 0.9805], ["O", "4e", 0.2817, 0.7341, 0.9259], ["O", "4e", 0.2882, 0.1417, 0.0286], ["O", "4e", 0.4443, 0.5866, 0.6742], ["O", "4e", 0.49, 0.6606, 0.1589]], "relaxed_in": "r²SCAN+rVV10", "starting_structure": "a calculated one from the Materials Project"}}, "values": {"exfoliation_energy_meV_per_Å2": 24.8, "exfoliation_energy_meV_per_atom": 43, "exfoliation_energy_without_relaxing_the_layer_meV_per_Å2": 54.1, "layer_band_gap_eV": 5.25, "layer_gap_is_direct": true, "layer_valence_top_at": "Γ", "layer_conduction_bottom_at": "Γ", "layer_band_gap_hse06_eV": 6.5, "layer_ionisation_energy_eV": 7.86, "layer_electron_affinity_eV": 2.61, "layer_magnetic_order": "none", "layer_thickness_between_outermost_nuclei_Å": 5.68, "layer_strain_when_freed_percent": {"least": -2.9, "greatest": 1.0}, "layer_spacing_in_the_crystal_Å": 6.39, "shortest_contact_between_layers_Å": 1.56}, "ground_state": {"method": "r²SCAN+rVV10", "program": "dft", "energy_above_hull_meV_per_atom": 0, "magnetic_order": "none"}, "notes_on_the_results": {"notes": ["The layer changes its shape when it's freed, with atoms moving by up to 1.1 Å.", "Where the edges lie is less sure than the gap, since other valleys may come close.", "In HSE06, by the DFT code, at the same positions and without spin–orbit coupling, the layer's gap is 6.50 eV, direct or nearly so. The crystal's gap in HSE06 is 6.47 eV."]}, "run_times": {"this_property": ["r²SCAN+rVV10 single point, 12 runs: from 10 s (26 atoms, 15 k-points, cell with vacuum) to 35 s (52 atoms, 45 k-points) on 16 vCPUs, summing to 5.6 min.", "r²SCAN+rVV10 relaxation in a fixed cell, 8 runs: from 15 s (26 atoms, 15 k-points, cell with vacuum, 6 steps) to 3.1 min (52 atoms, 45 k-points, 17 steps) on 16 vCPUs (AMD EPYC), summing to 7.0 min.", "r²SCAN+rVV10 single point with band energies, 2 runs (26 atoms, 15 k-points, cell with vacuum): 15 s (bands at 14 k-points) and 29 s (bands at 56 k-points) on 16 vCPUs (AMD EPYC).", "HSE06 single point with band energies (26 atoms, 6 k-points, bands at 1 k-point, cell with vacuum): 20 s on 32 vCPUs (AMD EPYC).", "HSE06 single point with band energies (52 atoms, 12 k-points, bands at 1 k-point): 31 s on 16 vCPUs (AMD EPYC).", "Together these used 3.9 vCPU-hours."]}}